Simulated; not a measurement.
{"material": "amorphous Hf₇₆Zr₁₇Y₇ oxynitride with 47% N", "family": "amorphous high-κ oxides", "design": {"base": "Hf", "second": "Zr", "second_percent": 17, "third": "Y", "third_percent": 7, "fourth": null, "fourth_percent": 0, "nitrogen": 47}, "nominal_atomic_percent": {"Hf": 29.33, "N": 28.86, "O": 32.55, "Y": 2.7, "Zr": 6.56}, "method": "One cell of this glass, which learned potentials quenched from the melt and DFT then relaxed. One cell's values scatter about the glass's. Springs kept the hot anions from pairing. So fast a quench leaves more disorder than a real glass has, and the composition may really crystallise or unmix. VASP then calculated the cells in r²SCAN+rVV10 at one k-point, without spin. A learned potential proposes how the ions follow a strain or a field, and directions in which it slides are pinned. That can leave one cell's modulus a fifth too high. The moduli are Voigt's averages, an upper bound. Neighbours are counted within 1.32 times the cation's usual distance to its three nearest anions, and their means are over the cations. The mean bond length averages each kind of bond's median. The formation energy is from the elements' crystals and molecules, with no correction. The electrons' responses are plain r²SCAN's. The spectrum is of independent electrons on a finer mesh, with the empty bands raised by HSE06's shift. Tauc's line is fitted where α is 30,000 to 200,000 per cm, and no gap is given where it ends well below the cells' lowest transitions. The index is at 633 nm, from ε∞ in a finite field, with that spectrum's dispersion.", "check_against_measurements": {"summary": "Against measurements on dense films and bulk glasses of oxides and oxynitrides, this method's mean error, and its root-mean-square error in a change, were: density 1% low and 5% (45 cases); Young's modulus 18% low and 21% (29 cases); index 1% high and 3% (34 cases); dielectric constant κ 3% low and 37% (76 cases); Tauc gap 13% low and 23% (31 cases, and 1 with no value). Over amorphous materials of all sorts, they were 1% high and 2% for 50 bond lengths, and 1% high and 13% for 53 coordination numbers. No formation energy or thermal conductivity was compared.", "properties": {"density": {"bar": "met", "least_change_taken_as_resolved": "12%"}, "Young's modulus": {"bar": "missed, with an error in a change of 21% (23% among films), against a bar of 11% and 64% for predicting no change", "least_change_taken_as_resolved": "26%"}, "refractive index": {"bar": "missed, with an error in a change of 4.1% among films, against a bar of 3.5% and 19% for predicting no change", "least_change_taken_as_resolved": "7%"}, "dielectric constant κ": {"bar": "missed, with an error in a change of 37% (45% among films), against a bar of 15% and 90% for predicting no change", "least_change_taken_as_resolved": "57%"}, "Tauc gap": {"bar": "missed, with an error in a change of 23%, against a bar of 9% and 39% for predicting no change", "least_change_taken_as_resolved": "26%"}, "mean bond length": {"bar": "missed, with an error in a change of 2.7% among films, against a bar of 2% and 22% for predicting no change", "least_change_taken_as_resolved": "4%"}, "mean coordination number": {"bar": "missed, with an error in a change of 13% (15% among films), against a bar of 10% and 69% for predicting no change", "least_change_taken_as_resolved": "17%"}}}, "atoms_in_the_cell": {"Hf": 29, "N": 28, "O": 31, "Y": 2, "Zr": 6}, "density_g_per_cm3": 8.846, "youngs_modulus_gpa": 162.759, "mean_coordination": 5.811, "mean_bond_length_angstrom": 2.151, "formation_energy_ev_per_atom": -2.718, "bulk_modulus_gpa": 124.195, "shear_modulus_gpa": 63.499, "failures": [], "structure_from_the_learned_potential": {"cubic_cell_side_angstrom": 10.853, "positions_angstrom": {"Hf": [[1.84, 3.886, 0.603], [1.068, 6.881, 1.32], [5.19, 8.84, 8.667], [3.092, 2.722, 7.931], [5.807, 10.231, 0.91], [4.557, 1.749, 2.462], [6.882, 4.819, 2.543], [2.848, 0.413, 10.212], [1.172, 5.903, 6.704], [3.923, 5.248, 3.788], [8.243, 3.962, 8.606], [6.159, 3.013, 5.257], [10.533, 1.788, 9.068], [7.607, 0.521, 3.48], [7.083, 9.34, 6.122], [9.057, 7.087, 8.596], [3.631, 5.89, 8.639], [9.108, 0.884, 6.174], [2.757, 9.981, 2.776], [3.755, 8.217, 5.96], [1.652, 8.462, 9.077], [6.627, 6.078, 6.188], [5.781, 7.996, 3.185], [10.851, 1.576, 3.279], [4.092, 0.444, 5.47], [9.148, 3.936, 5.669], [0.799, 4.643, 3.568], [8.034, 2.193, 0.698], [9.428, 5.043, 0.681]], "N": [[5.045, 9.732, 6.612], [7.947, 6.479, 1.847], [0.071, 0.58, 5.122], [7.482, 0.271, 7.349], [4.345, 1.667, 9.324], [5.233, 6.028, 2.405], [3.358, 9.667, 8.99], [2.364, 7.152, 10.293], [8.987, 8.468, 10.251], [1.622, 2.143, 9.653], [8.433, 10.18, 4.886], [0.45, 5.309, 0.095], [7.098, 3.374, 7.019], [2.382, 5.451, 2.188], [2.488, 7.379, 7.283], [8.197, 5.735, 9.909], [7.038, 7.572, 4.853], [4.718, 2.119, 6.496], [9.746, 2.925, 7.503], [8.22, 2.181, 4.757], [2.176, 4.61, 7.82], [0.934, 3.039, 2.2], [6.45, 1.244, 1.652], [6.401, 10.041, 9.83], [7.649, 8.316, 7.774], [3.812, 0.037, 1.212], [10.338, 0.017, 7.892], [5.482, 8.253, 1.13]], "O": [[8.448, 5.578, 7.156], [5.171, 3.534, 3.365], [0.081, 7.209, 8.015], [5.08, 7.001, 7.247], [10.751, 3.202, 4.651], [2.184, 5.226, 4.971], [9.436, 3.266, 10.287], [10.42, 5.8, 2.528], [5.155, 4.897, 5.477], [8.671, 3.636, 1.987], [3.693, 2.836, 1.047], [9.221, 0.953, 2.167], [10.587, 8.262, 2.148], [6.513, 3.866, 0.813], [2.489, 9.654, 5.177], [5.748, 1.098, 4.301], [7.582, 4.839, 4.555], [0.956, 10.843, 2.393], [4.755, 4.155, 8.484], [3.143, 1.07, 3.749], [5.23, 7.041, 9.794], [3.674, 4.963, 10.581], [2.429, 1.121, 6.767], [10.398, 5.704, 5.246], [4.143, 7.165, 4.377], [1.084, 9.993, 10.401], [7.004, 2.578, 9.632], [4.652, 9.618, 3.696], [9.138, 0.704, 10.36], [2.668, 8.165, 1.941], [7.258, 9.548, 2.389]], "Y": [[9.176, 7.325, 3.58], [10.24, 10.014, 0.949]], "Zr": [[4.013, 6.846, 0.805], [5.015, 3.382, 10.391], [8.351, 10.089, 8.985], [1.049, 10.584, 6.476], [7.268, 7.429, 0.158], [6.082, 1.624, 8.006]]}}, "structure_relaxed_by_dft": {"cubic_cell_side_angstrom": 10.842, "positions_angstrom": {"Hf": [[1.846, 3.852, 0.549], [1.071, 6.847, 1.336], [5.163, 8.78, 8.703], [3.073, 2.69, 7.993], [5.761, 10.274, 0.817], [4.489, 1.728, 2.51], [6.904, 4.772, 2.529], [2.74, 0.376, 10.358], [1.263, 5.919, 6.672], [3.936, 5.229, 3.729], [8.143, 3.989, 8.535], [6.057, 2.998, 5.371], [10.472, 1.833, 9.068], [7.518, 0.619, 3.473], [7.103, 9.365, 6.078], [9.149, 7.1, 8.558], [3.66, 5.833, 8.642], [9.1, 1.002, 6.147], [2.687, 9.925, 2.874], [3.873, 8.179, 5.928], [1.707, 8.426, 9.083], [6.7, 6.032, 6.184], [5.745, 8.058, 3.168], [10.824, 1.566, 3.222], [4.058, 0.408, 5.505], [9.12, 4.062, 5.65], [0.838, 4.592, 3.571], [8.017, 2.165, 0.648], [9.425, 4.98, 0.656]], "N": [[5.057, 9.779, 6.744], [7.998, 6.41, 1.78], [0.062, 0.583, 5.085], [7.558, 0.302, 7.322], [4.228, 1.605, 9.476], [5.277, 6.041, 2.377], [3.396, 9.662, 9.139], [2.351, 7.081, 10.296], [8.919, 8.471, 10.28], [1.576, 2.173, 9.695], [8.4, 10.296, 4.84], [0.455, 5.297, 0.056], [7.093, 3.941, 6.823], [2.385, 5.45, 2.188], [2.634, 7.341, 7.311], [8.234, 5.723, 9.827], [6.968, 7.655, 4.81], [4.793, 1.984, 6.662], [9.63, 2.915, 7.458], [8.052, 2.295, 4.813], [2.149, 4.585, 7.839], [0.978, 3.004, 2.182], [6.364, 1.326, 1.574], [6.336, 10.196, 9.652], [7.798, 8.353, 7.695], [3.797, 10.84, 1.325], [10.324, 0.065, 7.896], [5.516, 8.274, 1.026]], "O": [[8.701, 5.707, 7.106], [5.229, 3.518, 3.373], [0.183, 7.337, 7.958], [5.195, 7.005, 7.226], [10.627, 3.182, 4.568], [2.253, 5.098, 4.986], [9.362, 3.259, 10.241], [10.441, 5.703, 2.489], [5.199, 4.936, 5.393], [8.665, 3.565, 1.989], [3.69, 2.857, 1.101], [9.156, 0.946, 2.152], [10.572, 8.2, 2.206], [6.626, 3.934, 0.677], [2.443, 9.564, 5.27], [5.646, 1.085, 4.296], [7.836, 5.152, 4.384], [0.937, 10.804, 2.346], [4.685, 4.077, 8.502], [3.064, 1.034, 3.801], [5.234, 6.928, 9.765], [3.673, 4.922, 10.587], [2.424, 1.121, 6.783], [10.529, 5.743, 5.181], [4.077, 7.133, 4.307], [1.03, 9.908, 10.4], [6.921, 2.48, 9.458], [4.551, 9.562, 3.924], [9.136, 0.701, 10.352], [2.68, 8.162, 1.931], [7.022, 9.677, 2.452]], "Y": [[9.165, 7.122, 3.639], [10.164, 9.932, 0.981]], "Zr": [[4.027, 6.829, 0.793], [5.031, 3.337, 10.409], [8.44, 10.088, 8.897], [1.014, 10.583, 6.471], [7.288, 7.302, 0.123], [5.891, 1.101, 8.23]]}}, "run_times": ["melt and quench on the learned potential PET-MAD-S 1.6, 6 runs (96 to 101 atoms): 3,582 to 5,004 s each on 4 vCPUs (AMD EPYC, Intel Xeon).", "r²SCAN+rVV10 relaxation in VASP, 6 runs (96 to 101 atoms): 315 to 634 s each on 16 vCPUs (AMD EPYC, Intel Xeon).", "r²SCAN response to a field in VASP, 4 runs (96 to 101 atoms): 1,114 to 1,553 s each on 16 vCPUs (AMD EPYC, Intel Xeon).", "r²SCAN+rVV10 force constants in VASP, 4 runs (96 to 101 atoms): 500 to 1,083 s each on 16 vCPUs (AMD EPYC, Intel Xeon).", "r²SCAN+rVV10 elastic constants in VASP, 6 runs (96 to 101 atoms): 912 to 1,495 s each on 16 vCPUs (AMD EPYC, Intel Xeon).", "HSE06 levels in VASP, 4 runs (96 to 101 atoms): 205 to 268 s each on 16 vCPUs (AMD EPYC, Intel Xeon).", "r²SCAN optical spectrum in VASP, 4 runs (96 to 101 atoms): 515 to 850 s each on 16 vCPUs (AMD EPYC, Intel Xeon)."]}